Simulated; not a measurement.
{"formula": "Cr3Ge", "space_group": "Pm-3n", "property": "surface energy and work function", "of": {"face": "(1 1 0)", "terminations": ["half a plane of Cr, with Cr at 0.82 Å and Cr at 1.63 Å beneath it as cut", "half a plane of Cr, with Ge at 0.83 Å beneath it as cut"]}, "method": {"name": "r²SCAN on a slab", "program": "dft", "known_error": "In our r²SCAN tests on four faces of Fe and Ni, work functions were 0.25 to 1.0 eV too low, and Fe's mean surface energy matched measurement; other magnets' are untested."}, "notes": ["The slab was started in the crystal's magnetic order, and no other was tried at the face.", "The surface stress is rough: in our test on one face of a metal, it went from 0.8 to 1.9 N/m with the mesh and the thickness.", "The moments are sizes, for each element's outermost atoms, however deep those lie. Each is within a sphere whose radius is about 0.4 of its atom's shortest bond, so a change in that bond at the face changes the value by that alone.", "The cut leaves half of one plane on each side, and a face that ends in a whole plane can have very different values.", "The cut breaks 38.7 Cr–Cr (2.34 to 2.88 Å) and 32.2 Cr–Ge (2.60 to 2.63 Å) bonds per nm², for the two new faces together.", "The slab's two sides differ, so its energy and stress are their means, and any pair of numbers is in the order of the terminations.", "The slab is bare and stoichiometric. A learned potential (PET-OMat) chose its cut and starting positions, from which r²SCAN relaxed it, with its middle held. A reconstruction may have been missed, and no other thickness was tried.", "The remaining notes are on the crystal's structure and ground state.", "r²SCAN puts the magnetic metals Cr, Fe and Co too low in energy beside many of their compounds, so one that has been made can seem unstable, most of all where that element is among its competing phases.", "r²SCAN can give a metal moments that are too large, or that the real one lacks, and can choose the wrong order."], "caution": "The crystal's structure or ground state is in some doubt; see the notes after the results.", "structure": {"cell": {"a": 4.676}, "sites": [["Cr", "6c", 0.25, 0, 0.5], ["Ge", "2a", 0, 0, 0]], "relaxed_in": "r²SCAN", "starting_structure": "a calculated one from the Materials Project", "slab": {"atoms": 64, "thickness_A": 13.2, "surface_cell": {"a": 4.68, "b": 13.28, "gamma": 90.6}}}, "values": {"mean_surface_energy_J_per_m2": 1.77, "work_function_eV": [4.27, 4.28], "mean_tensile_surface_stress_averaged_over_directions_N_per_m": -1.4, "outer_atoms_move_out_from_slab_middle_A": [{"Cr": 0.24}, {"Cr": 0.1}], "moment_within_spheres_of_topmost_atoms_μB": [{"Cr": 3.53}, {"Cr": 3.4}], "their_moment_within_spheres_in_the_crystal_μB": [{"Cr": 2.05}, {"Cr": 2.05}]}, "ground_state": {"method": "r²SCAN", "program": "dft", "energy_above_hull_meV_per_atom": 37, "magnetic_order": "antiferromagnetic"}, "notes_on_the_results": {"notes": ["Another cut of this face gives 1.71 J/m², as the mean of its two sides.", "Another cut of this face gives 1.69 J/m².", "The remaining notes are on the crystal's structure and ground state.", "In its magnetic order, a distortion strains the crystal by up to 0.8% and shifts atoms by up to 0.01 Å, which is averaged out in the structure that is given."]}, "run_times": {"this_property": ["The learned potential PET-OMat, first guess at the structure, which DFT may not use (8 atoms): 8 s on 4 vCPUs (Intel Xeon).", "The learned potential PET-OMat, screening and relaxations of candidate slabs, 3 runs (at most 96 atoms): from 40 s (1 face) to 2.8 min (8 faces) on 16 vCPUs (AMD EPYC), summing to 4.3 min.", "r²SCAN relaxation in a fixed cell, 6 runs (spin-polarised, cell with vacuum): from 9.3 min (24 atoms, 64 k-points, 7 steps) to 2.0 h (48 atoms, 36 k-points, 9 steps) on 16 vCPUs, summing to 6.0 h.", "r²SCAN single point, 10 runs (spin-polarised): from 3.5 min (8 atoms, 2,016 k-points) to 36 min (32 atoms, 108 k-points, cell with vacuum) on 16 vCPUs, summing to 2.3 h.", "r²SCAN single point (64 atoms, 60 k-points, spin-polarised, cell with vacuum): 38 min on 32 vCPUs (AMD EPYC).", "Together these used 153 vCPU-hours.", "These runs were for 6 cuts of its faces together."]}}